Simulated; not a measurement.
{"formula": "Sr2Cu12Zn5", "space_group": "R-3m", "property": "electric field gradients and quadrupole couplings", "method": {"name": "r²SCAN", "program": "dft", "known_error": "In our tests on 74 crystals, 83 quadrupole couplings of various elements lay typically 10% from the measured ones, and within 25% four times in five, though small ones can be far off."}, "notes": ["The gradients are for atoms at rest. Vzz is the tensor's principal value of largest size. A coupling is the size of eQVzz/h, for the isotope's tabulated quadrupole moment Q (Stone, IAEA, INDC(NDS)-0833, 2021). A site's number counts its element's sites in the structure's order."], "caution": "Some of these results are doubtful; see the notes after them.", "values": {"sites": {"Sr": {"Vzz_1e21_V_per_m2": 3.8, "asymmetry": 0.0, "isotope": "87Sr", "quadrupole_coupling_size_MHz": 28.0, "highest_NQR_line_MHz": 4.67}, "Cu1": {"Vzz_1e21_V_per_m2": -2.29, "asymmetry": 0.47, "Vzz_axis": "along c", "isotope": "63Cu", "quadrupole_coupling_size_MHz": 12.2, "highest_NQR_line_MHz": 6.31}, "Cu2": {"Vzz_1e21_V_per_m2": 3.38, "asymmetry": 0.96, "Vzz_axis": "at 62° to its shortest bond (to Zn)", "isotope": "63Cu", "quadrupole_coupling_size_MHz": 18.0, "highest_NQR_line_MHz": 10.3}, "Zn1": {"Vzz_1e21_V_per_m2": 1.44, "asymmetry": 0.0, "isotope": "67Zn", "quadrupole_coupling_size_MHz": 4.25, "highest_NQR_line_MHz": 1.27}, "Zn2": {"Vzz_1e21_V_per_m2": 3.39, "asymmetry": 0.56, "isotope": "67Zn", "quadrupole_coupling_size_MHz": 9.99, "highest_NQR_line_MHz": 2.85}}}, "structure": {"cell": {"a": 8.753, "c": 12.673}, "sites": [["Sr", "6c", 0, 0, 0.3509], ["Cu", "18f", 0.2909, 0, 0], ["Cu", "18h", 0.1623, 0.8377, 0.1763], ["Zn", "6c", 0, 0, 0.0974], ["Zn", "9d", 0.5, 0, 0.5]], "relaxed_in": "r²SCAN", "starting_structure": "a calculated one from the Alexandria database"}, "ground_state": {"method": "r²SCAN", "program": "dft", "energy_above_hull_meV_per_atom": 48, "magnetic_order": "none"}, "notes_on_the_results": {"notes": ["By Löwdin's projections, Cu1's d orbitals hold 9.80 electrons, and dxy + dx²−y² − (dxz + dyz)/2 − dz² is +0.01, with z along the axis of Vzz; Cu2's d orbitals hold 9.79 electrons, and dxy + dx²−y² − (dxz + dyz)/2 − dz² is −0.01, with z along the axis of Vzz. These counts move charge from anions to cations, so they compare only between sites with like neighbours, and to about 0.03 electron. A positive imbalance makes Vzz more positive, but uneven p orbitals, which aren't counted, often outweigh it.", "At Sr, Zn1 and Zn2, a coarser mesh of k-points may change the gradient by up to a quarter, or by 0.04 × 10²¹ V/m² where it is small.", "Where the asymmetry is near 1, Vzz's sign and axis say little."]}, "run_times": {"this_property": ["r²SCAN single point with electric field gradients, 2 runs (19 atoms): 40 s (400 k-points) and 68 s (864 k-points) on 16 vCPUs (Intel Xeon).", "r²SCAN single point (19 atoms, 400 k-points): 31 s on 16 vCPUs (Intel Xeon).", "Together these used 37 vCPU-minutes."]}}